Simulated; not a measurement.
{"formula": "C8H14Cl4O5Sn2", "space_group": "P-1", "property": "relaxed structure and formation energy", "method": {"name": "r²SCAN+rVV10", "program": "dft", "known_error": "On molecular and organic crystals with hydrogen in our tests, none with a Hubbard U, it put 14 formation energies 0.1 eV per atom below their measured enthalpies, and made volumes 5% too small, on average. Its competing phases and elements may have used any of our builds. Put on one zero, their energies agreed within 0.13 meV per atom in nine of ten, but about one magnetic run in fifty ended in another state."}, "notes": ["The values with spin–orbit coupling rest on a further run, with no atom moved. All the others leave it out.", "The hull is built from a list of measured and predicted phases of these elements, in the same method. Most of those were relaxed by a learned potential and then loosely by DFT, which in a few left the potential's cell as it was.", "The formation energy leaves out zero-point energy, which matters with so much hydrogen.", "The cohesive energy is relative to free atoms, and not to free molecules.", "An organic compound can lie far above the hull and still keep, since its bonds change only over high barriers.", "The groups are judged by their atoms' distances, and leave out bonds to metals.", "A label such as Sn1 counts that element's sites, in the structure's order.", "Our list of phases has no other structure of this formula, so none was compared.", "In a crystal of molecules, the gap in r²SCAN+rVV10 was typically 35 to 45% narrower than by G₀W₀ in our tests."], "structure": {"cell": {"a": 8.591, "b": 9.541, "c": 10.919, "alpha": 90.93, "beta": 112.45, "gamma": 97.89}, "sites": [["Sn", "2i", 0.0263, 0.1621, 0.4565], ["Sn", "2i", 0.328, 0.0664, 0.796], ["H", "2i", 0.0754, 0.0444, 0.8826], ["H", "2i", 0.1115, 0.7365, 0.3872], ["H", "2i", 0.1294, 0.6197, 0.5164], ["H", "2i", 0.156, 0.237, 0.2728], ["H", "2i", 0.1664, 0.0548, 0.3036], ["H", "2i", 0.1705, 0.2259, 0.8969], ["H", "2i", 0.2738, 0.783, 0.5492], ["H", "2i", 0.2705, 0.109, 1.0186], ["H", "2i", 0.3087, 0.6029, 1.0071], ["H", "2i", 0.3178, 0.1903, 0.4191], ["H", "2i", 0.3553, 0.9142, 0.1981], ["H", "2i", 0.425, 0.5782, 0.6171], ["H", "2i", 0.4579, 0.0947, 0.2403], ["H", "2i", 0.4916, 1.0322, 0.6377], ["C", "2i", 0.1438, 0.7303, 0.4936], ["C", "2i", 0.186, 0.1616, 0.3491], ["C", "2i", 0.2113, 0.6488, 0.9296], ["C", "2i", 0.1951, 0.1174, 0.9142], ["C", "2i", 0.2862, 0.7883, 0.893], ["C", "2i", 0.362, 0.3733, 0.6849], ["C", "2i", 0.4853, 0.5089, 0.693], ["C", "2i", 0.4728, -0.0158, 0.257], ["O", "2i", 0.1291, 0.0402, 0.6117], ["O", "2i", 0.2084, 0.8317, 0.7797], ["O", "2i", 0.2291, 0.3543, 0.5823], ["O", "2i", 0.4157, 0.8572, 0.9787], ["O", "2i", 0.41, 0.2942, 0.7786], ["Cl", "2i", 0.0629, 0.6938, 0.9966], ["Cl", "2i", 0.1119, 0.5222, 0.7912], ["Cl", "2i", 0.3434, 0.5452, 0.3403], ["Cl", "2i", 0.4388, 0.3929, 0.1503]], "relaxed_in": "r²SCAN+rVV10", "before_relaxation": {"source": "a measured one from the Crystallography Open Database", "space_group": "P-1", "cell": {"a": 8.903, "b": 9.613, "c": 11.214, "alpha": 91.67, "beta": 113.13, "gamma": 96.65}, "sites": [["Sn", "2i", 0.0341, 0.1562, 0.4562], ["Sn", "2i", 0.3184, 0.0616, 0.786], ["H", "2i", 0.1001, 0.1064, 0.8753], ["H", "2i", 0.1017, 0.7233, 0.4118], ["H", "2i", 0.1075, 0.6302, 0.5257], ["H", "2i", 0.1539, 0.2058, 0.2857], ["H", "2i", 0.1546, 0.0458, 0.309], ["H", "2i", 0.2268, 0.2439, 0.9078], ["H", "2i", 0.2365, 0.7654, 0.5526], ["H", "2i", 0.2707, 0.1171, 0.994], ["H", "2i", 0.2808, 0.6179, 0.9914], ["H", "2i", 0.2927, 0.1579, 0.4081], ["H", "2i", 0.3969, 0.9314, 0.2187], ["H", "2i", 0.4282, 0.5533, 0.6185], ["H", "2i", 0.4647, 0.0887, 0.216], ["H", "2i", 0.4744, 0.9842, 0.6533], ["C", "2i", 0.124, 0.7246, 0.503], ["C", "2i", 0.178, 0.139, 0.3506], ["C", "2i", 0.195, 0.6606, 0.9242], ["C", "2i", 0.215, 0.143, 0.9072], ["C", "2i", 0.274, 0.7991, 0.8942], ["C", "2i", 0.36, 0.3568, 0.6675], ["C", "2i", 0.481, 0.4918, 0.6864], ["C", "2i", 0.492, 0.002, 0.2542], ["O", "2i", 0.1257, 0.0365, 0.6092], ["O", "2i", 0.1993, 0.8439, 0.7862], ["O", "2i", 0.2362, 0.3427, 0.5732], ["O", "2i", 0.4013, 0.8557, 0.9778], ["O", "2i", 0.4055, 0.2784, 0.7596], ["Cl", "2i", 0.0547, 0.7089, 0.9883], ["Cl", "2i", 0.0971, 0.5404, 0.7906], ["Cl", "2i", 0.3478, 0.556, 0.3337], ["Cl", "2i", 0.461, 0.4176, 0.1634]]}}, "values": {"formation_energy_eV_per_atom": -0.492, "energy_above_hull_meV_per_atom": 265, "cohesive_energy_eV_per_atom": 4.15, "band_gap_eV": 4.58, "gap_is_direct": true, "least_direct_gap_eV": 4.58, "density_g_per_cm3": 2.31, "volume_Å3_per_atom": 12.38, "magnetic_order": "none", "formation_energy_with_spin_orbit_eV_per_atom": -0.491, "band_gap_with_spin_orbit_eV": 4.58, "least_direct_gap_with_spin_orbit_eV": 4.58, "covalent_groups_of_non_metals_per_formula_unit": {"CH3": 4, "C2HCl2O2": 2}, "dimensions_of_bonding": 0, "is_polar": false, "nearest_neighbours_Å": {"H–C": 1.08, "C–O": 1.24, "C–Cl": 1.77, "Sn–O": 2.05}, "neighbours": {"Sn1": "4 O at 2.05 to 2.61 Å and 2 C at 2.12 Å", "Sn2": "5 O (3 at 2.07 to 2.31 and 2 at 2.61 to 2.82 Å) and 2 C at 2.11 Å", "H1, H2, H3, H4, H5, H6, H7, H8, H9, H10, H11, H12, H13 and H14": "1 C at 1.08 to 1.09 Å", "C1, C2, C4 and C8": "3 H at 1.09 Å and 1 Sn at 2.11 to 2.12 Å", "C3 and C7": "1 H at 1.08 to 1.09 Å, 1 C at 1.52 to 1.53 Å and 2 Cl at 1.77 to 1.79 Å", "C5 and C6": "2 O at 1.24 to 1.27 Å (123 to 129° apart) and 1 C at 1.52 to 1.53 Å", "O1": "3 Sn (1 at 2.05, 1 at 2.07 and 1 at 2.13 Å)", "O2": "1 C at 1.27 Å and 2 Sn at 2.31 and 2.61 Å", "O3 and O5": "1 C at 1.25 to 1.26 Å and 1 Sn at 2.22 to 2.34 Å (C–O–Sn 132 to 137°)", "O4": "1 C at 1.24 Å and 2 Sn at 2.61 and 2.82 Å", "Cl1, Cl2, Cl3 and Cl4": "1 C at 1.77 to 1.79 Å"}, "shortest_distances_of_other_pairs_Å": {"Sn–Sn": 3.27}, "lowest_mixture_of_other_formulas": [{"formula": "SnCl2·2H2O", "space_group": "P2_1/c", "share_of_atoms": 0.455, "formation_energy_eV_per_atom": -1.137, "structure_is_from": "the Materials Project"}, {"formula": "C", "share_of_atoms": 0.207}, {"formula": "CH4", "space_group": "I-43m", "share_of_atoms": 0.177, "formation_energy_eV_per_atom": -0.258, "structure_is_from": "the Materials Project"}, {"formula": "SnCl4·8H2O", "space_group": "C2/c", "share_of_atoms": 0.146, "formation_energy_eV_per_atom": -1.125, "structure_is_from": "the Materials Project"}, {"formula": "SnO2", "space_group": "P4_2/mnm", "share_of_atoms": 0.015, "formation_energy_eV_per_atom": -1.953, "structure_is_from": "the Materials Project"}], "energy_above_that_mixture_meV_per_atom": 265}, "measured": ["Measured at 298 K: a = 8.903 Å, b = 9.613 Å, c = 11.214 Å, α = 91.67°, β = 113.13° and γ = 96.65° (Amini et al., Acta Crystallographica E, 2003; COD 2202371). The relaxed volume is 6.5% smaller. In the measured cell, the relaxed fractional coordinates put the farthest atom 0.63 Å from its measured place. One C atom's 2 nearest O in the measured crystal lie at a mean of 1.22 Å, and in the relaxed one the same atoms lie at a mean of 1.25 Å. Either the calculation or the measurement may be at fault, since published coordinates are often much less sure than the cell."], "notes_on_the_results": {"notes": ["DFT reaches this structure both by itself and after a learned potential has taken the relaxation's first steps. No distortion of lower symmetry was looked for, except any that an order of spins or orbitals brings, so the crystal may be unstable against one.", "Its volume ends 6% smaller than in the measured structure from which it began. The calculation leaves out thermal and zero-point expansion.", "Through its 4 O, Sn1 shares edges with 2 Sn, and a corner with 1 Sn (Sn–O–Sn 137°). Through its 5 O, Sn2 shares edges with 2 Sn, and a corner with 1 Sn (Sn–O–Sn 137°). That count leaves out C and Cl.", "The strongest bonds, judged by their lengths, form separate Sn₄H₂₈C₁₆O₁₀Cl₈ groups, and the shortest contact between those is H–H at 2.36 Å. Between atoms other than H it is Sn–O at 2.61 Å.", "The formation energy is relative to grey Sn, H₂ molecules, graphite, O₂ molecules and Cl₂ molecules.", "No moments survive from a start with parallel spins.", "The band gap is direct, at Γ. The valence bands are as high at the zone-boundary point k = (−0.5, 0.5, 0.5), to within 0.01 eV. Here k is in the reciprocal axes of the conventional cell."]}, "run_times": {"relaxation_and_ground_state": ["The learned potential PET-MAD, first guess at the structure, which DFT may not use (66 atoms): 32 s on 4 vCPUs (Intel Xeon).", "r²SCAN+rVV10 single point, 3 runs (66 atoms, 12 k-points): from 18 s to 43 s (spin-polarised) on 16 vCPUs (Intel Xeon), summing to 96 s.", "r²SCAN+rVV10 relaxation, 3 runs (66 atoms): from 53 s (48 k-points, 2 steps) to 1.8 min (12 k-points, 14 steps) on 16 vCPUs (Intel Xeon), summing to 4.0 min.", "r²SCAN+rVV10 single point with band energies, 2 runs (66 atoms, 18 k-points): 37 s (bands at 37 k-points) and 70 s (bands at 94 k-points) on 16 vCPUs (Intel Xeon).", "r²SCAN+rVV10+SOC single point with band energies (66 atoms, 12 k-points, bands at 11 k-points): 57 s on 16 vCPUs (Intel Xeon).", "Together these used 2.2 vCPU-hours."]}}